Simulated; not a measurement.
{"formula": "Ca2TiO4", "space_group": "I4/mmm", "property": "lattice thermal conductivity", "of": {"temperature_K": 300}, "method": {"name": "harmonic phonons by finite displacements in r²SCAN", "program": "Our DFT code for the forces and phonopy 4.13 for the interpolation, with our own scripts for the force constants and sums", "known_error": "In our tests of r²SCAN, 11 of 136 crystals with a measured structure had an imaginary mode, and in 7 crystals whose lowest mode was at 20i to 73i cm⁻¹, VASP's lay within 9 cm⁻¹ of it."}, "notes": ["Wavevectors q are in the reciprocal axes of the conventional cell.", "The remaining notes are on the crystal's structure and ground state.", "The gap in r²SCAN is typically 20 to 30% too narrow, by our tests."], "caution": "Some of these results are doubtful; see the notes after them.", "values": {"conductivity_W_per_m_K": null}, "structure": {"cell": {"a": 3.817, "c": 11.887}, "sites": [["Ca", "4e", 0, 0, 0.3538], ["Ti", "2a", 0, 0, 0], ["O", "4c", 0, 0.5, 0], ["O", "4e", 0, 0, 0.1657]], "relaxed_in": "r²SCAN", "starting_structure": "a calculated one from the Materials Project"}, "ground_state": {"method": "r²SCAN", "program": "our DFT code", "energy_above_hull_meV_per_atom": 43, "magnetic_order": "none"}, "notes_on_the_results": {"notes": ["No conductivity was calculated, since the Boltzmann equation needs every phonon to be real.", "There are imaginary modes at 5 of the 10 wavevectors that were calculated. The lowest calculated mode is 142i cm⁻¹ at q = (1/2, 1/2, 1/2). It has 100% of its kinetic energy on O, and moves the atoms mostly perpendicular to c. O moves furthest. So the crystal would distort at 0 K, unless zero-point motion prevents it. Heat can make such a structure stable, which harmonic phonons can't show.", "The remaining notes are on the crystal's structure and ground state.", "The crystal lies 43 meV per atom above another structure of this formula, one built by analogy with a form of Ca₂GeO₄, in space group Pnma."]}, "run_times": {"this_property": ["Our DFT code, r²SCAN single point, 25 runs: from 6 s (7 atoms, 256 k-points) to 40 s (14 atoms, 128 k-points) on 4 vCPUs (AMD EPYC), summing to 9.8 min.", "Our DFT code, r²SCAN single point, 24 runs (28 atoms, 64 k-points): 19 to 37 s each on 16 vCPUs, summing to 9.4 min.", "Our DFT code, r²SCAN DFPT permittivity and Born charges with their ground state (7 atoms, 200 k-points, further k-points of its own for the field's response): 23 s on 4 vCPUs (AMD EPYC).", "phonopy, phonon spectrum and thermal properties from given force constants (7 atoms): 2 s on 4 vCPUs (Intel Xeon).", "phonopy, phonon density of states from given force constants (7 atoms): 2 s on 4 vCPUs (Intel Xeon).", "Together these used 3.2 vCPU-hours."]}}